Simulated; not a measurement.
{"formula": "ScN", "space_group": "Fm-3m", "property": "relaxed structure and ground state", "method": {"name": "LDA", "program": "dft", "in_general": "The crystal is relaxed with density functional theory in a plane-wave PAW code, using LDA, the local density approximation, with spin. DFT starts from a learned potential's guess (PET-MAD or PET-OMat) where that lies near the starting structure, and from the starting structure too where the guess goes far. A few collinear magnetic orders are tried wherever a moment survives, and the relaxation keeps the starting symmetry unless such an order lowers it. All this is at 0 K, for perfectly ordered crystals, without zero-point energy, spin–orbit coupling, a Hubbard U or long-range dispersion forces.", "caveats": ["Its PAW files were made for PBE, and in tests two programs' LDA formation energies typically differed by 0.01 eV per atom, and by 0.02 in oxides."]}, "structure": {"cell": {"a": 4.427}, "sites": [["Sc", "4a", 0, 0, 0], ["N", "4b", 0.5, 0.5, 0.5]], "relaxed_in": "LDA", "starting_structure": "a measured one from the Crystallography Open Database", "before_relaxation": {"space_group": "Fm-3m", "cell": {"a": 4.5}, "sites": [["Sc", "4a", 0, 0, 0], ["N", "4b", 0.5, 0.5, 0.5]]}}, "values": {"volume_Å3_per_atom": 10.85, "density_g_per_cm3": 4.51, "formation_energy_eV_per_atom": -2.299, "band_gap_eV": 0.0, "magnetic_order": "none"}, "measured": ["Measured at an unlisted temperature: a = 4.500 Å (Schuster and Bauer, Journal of the Less-Common Metals 109, 345, 1985; COD 1539297). The relaxed volume is 4.8% smaller."], "notes_on_the_results": {"notes": ["Relaxed ScN: space group Fm-3m, 2 atoms in the primitive cell, 10.85 Å³ per atom, 4.51 g/cm³", "Neighbours: Sc has 6 N at 2.21 Å and 12 Sc at 3.13 Å [ScN₆ octahedron]. N has 6 Sc at 2.21 Å.", "Formation energy: −2.299 eV per atom, from hcp Sc (space group P6_3/mmc) and N₂ molecules.", "Magnetism: no moments. No lower state came from starting with parallel spins.", "Band gap (LDA): none, as the valence and conduction bands overlap, by at least 0.24 eV. The density of states at the Fermi level, averaged over about 0.1 eV, is 0.03 per eV per atom."]}, "run_times": {"this_calculation": ["LDA single point, 4 runs (2 atoms): from 2 s (432 k-points, spin-polarised) to 2 s (14×14×14 k-mesh, spin-polarised, light settings) on 4 vCPUs (AMD EPYC), summing to 8 s.", "LDA relaxation, 2 runs (2 atoms): 3 s (16×16×16 k-mesh, 5 steps) and 3 s (21×21×21 k-mesh, 2 steps) on 4 vCPUs (AMD EPYC).", "LDA single point with band energies, 3 runs (2 atoms, 2,000 k-points): from 2 s (bands at 5 k-points) to 4 s (bands at 897 k-points) on 4 vCPUs (AMD EPYC), summing to 9 s.", "Together these used 92 vCPU-seconds."]}}